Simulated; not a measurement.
{"material": "amorphous SiO₂/largely crystalline HfO₂ with an oxide layer of 75% Ti and 25% Ge", "family": "dipole layers between amorphous silica and largely crystalline hafnia", "design": {"dopant": "Ti", "codopant": "Ge", "share": 25}, "added_cations_1e14_per_cm2": {"Ge": 1.81, "Ti": 5.44}, "method": "Learned potentials made this structure. NEP89 quenched the two films, and PET-MAD relaxed them, and then, with every mass set to 25 u, melted the middle of the stack at 5000 K, held it at 3200 K for 4.5 ps, cooled it to 1400 K in 9 ps and then to 100 K, and relaxed it. r²SCAN at 500 eV (PAW, Γ point, dipole correction) then relaxed it for up to 12 steps, towards 0.12 eV/Å. Atoms tagged 0 stayed where the potentials put them, and those tagged 2 moved as one body. The undoped stacks' and crystalline oxides' values were calculated beforehand in the DFT code, with the same PAW files. A threshold shift is the vacuum step of a blank, which is the same stack with a layer of HfO₂, less this stack's.", "check_against_measurements": "This method missed its check: for six elements, differences between mean shifts were 0.32 V off, where 0.25 was allowed and predicting no change gives 0.44. That supports a large change's direction, and not its size. The other quantities are unchecked. No measured shift was compared for Ge. Measured with Ti alone, in other stacks: about +0.25 V for 1 nm of its oxide (Maeng et al., Applied Physics Letters 96, 082905, 2010).", "limits": "There is no silicon channel, gate metal or fixed charge, and the layer was put at the interface by hand. The potentials have no explicit long-range electrostatics. PET-MAD's energies favour large dipoles more than r²SCAN's do, so it probably exaggerates differences between layers. The slab's free faces can set its gap. The melt's height is fixed by an assumed volume for each oxide, which the added thickness mostly repeats.", "note": "This is one small glass. Its step scatters from glass to glass by 0.6 to 1.2 V, depending on the layer, so only the mean of many is a prediction. A state's shares are as the DFT code divides it among the atoms, and another division would give other shares.", "zero_of_the_shifts": "The blank only adds HfO₂ to HfO₂, which should shift nothing, yet its vacuum step lies 0.26 ± 0.05 V from that of the stack with no layer, for an unknown cause. So the zero of these shifts is unsure by about that much, and those from the blank were mostly more negative than the measured ones. This layer's mean shift is negative from the blank and positive from the stack with no layer, so the calculation doesn't show which way it moves a threshold.", "threshold_shift_of_all_cells_V": {"mean": -0.078, "standard_error": 0.054, "cells": 124, "mean_from_the_stack_with_no_layer": 0.187}, "r2SCAN": {"vacuum_step_hafnia_less_silica_eV": -1.149, "slab_gap_eV": 3.074, "highest_filled_state_shares": {"Si": 0.0, "O": 0.95, "Hf": 0.05, "Ti": 0.0, "Ge": 0.0}, "lowest_empty_state_shares": {"Si": 0.01, "O": 0.2, "Hf": 0.02, "Ti": 0.77, "Ge": 0.0}, "threshold_shift_V": -0.826, "largest_force_left_eV_per_angstrom": 0.107, "dopants": {"Ge": {"effective_coordination_number": 3.99, "oxygen_bond_angstrom": 1.743, "share_of_its_oxygens_on_Si": 0.5, "share_of_its_oxygens_on_Hf": 0.12}, "Ti": {"effective_coordination_number": 4.47, "oxygen_bond_angstrom": 1.871, "share_of_its_oxygens_on_Si": 0.31, "share_of_its_oxygens_on_Hf": 0.65}}, "Si_O_Si_bridges": 41, "oxygens_on_one_Si": 14, "O_O_bonds": 0}, "structure_from_the_learned_potentials": {"cell_angstrom": [10.5, 10.5, 29.0], "elements": "Si Si O O O Si O Si Si O O Si O O Si O O O O O O Si O O Si Si Si Si O O O Si O O O O Si O Si O O O O O Si O O O Si O O Si O Si O O Si O O O Si O Si O O O O O Si O Si O O O O Hf O Hf O Hf O O Hf O Hf Hf O O Hf O O O Hf O Hf O Hf O O O Hf O Hf O Hf Hf O Hf O O O O O O O O O O O O Hf O O O O Hf Hf O O Hf O O O Hf Hf Hf O Hf O O Hf O O O O O O O O Ti O O O O O Ti Ti Ge Ti O Ti O O O O Ge Ti O", "tags": "011011000100011110110110101111011001110111111100100100111010000011000100212111112222122221121212211111221112212111212121221212121222212221112211111111111111111111111111", "positions_angstrom": [[5.265, 9.789, 6.266], [7.553, 5.785, 9.355], [1.731, 5.53, 13.47], [4.364, 3.748, 6.67], [8.617, 5.206, 10.434], [1.307, 5.583, 11.939], [2.082, 4.79, 7.321], [4.171, 7.804, 8.279], [0.012, 1.104, 6.992], [3.258, 9.736, 11.881], [4.382, 6.175, 7.998], [0.307, 8.926, 6.001], [2.952, 1.602, 7.476], [8.59, 3.343, 13.165], [0.065, 8.336, 10.948], [7.152, 6.737, 13.116], [6.398, 4.662, 14.502], [5.263, 8.869, 7.643], [9.262, 2.66, 10.623], [8.021, 0.978, 12.329], [6.665, 4.502, 8.791], [2.85, 9.45, 10.366], [1.767, 2.913, 9.236], [0.81, 10.486, 6.104], [9.395, 3.506, 14.578], [8.231, 9.89, 6.238], [3.466, 9.671, 15.703], [6.134, 6.971, 11.871], [2.685, 5.383, 11.13], [1.336, 8.985, 10.202], [0.596, 0.721, 8.491], [6.658, 6.286, 14.616], [7.32, 7.338, 18.167], [3.448, 6.298, 5.63], [4.139, 8.991, 5.34], [0.395, 2.775, 14.574], [4.507, 9.485, 12.843], [6.765, 2.906, 11.022], [2.056, 1.378, 8.809], [4.996, 5.877, 12.168], [9.379, 8.232, 9.834], [2.761, 8.335, 16.372], [6.663, 6.791, 10.331], [4.044, 3.612, 12.903], [9.84, 4.153, 10.31], [2.372, 0.331, 15.939], [1.498, 8.148, 5.21], [10.365, 4.466, 8.797], [8.152, 2.494, 11.804], [6.758, 9.815, 5.579], [2.825, 8.132, 7.42], [5.9, 3.392, 9.715], [8.307, 6.558, 8.09], [2.994, 7.885, 5.813], [3.858, 8.298, 9.782], [2.956, 0.427, 9.72], [4.039, 4.703, 11.658], [8.932, 0.849, 6.629], [10.21, 9.144, 12.291], [9.318, 9.075, 5.312], [3.603, 5.219, 6.89], [0.397, 2.699, 6.882], [4.455, 2.186, 7.277], [5.073, 0.924, 6.44], [4.567, 4.009, 10.333], [0.372, 4.337, 11.524], [5.297, 2.321, 8.676], [10.45, 8.149, 7.419], [1.056, 3.74, 7.991], [5.484, 8.419, 12.132], [9.045, 8.014, 8.249], [8.076, 9.159, 7.671], [2.025, 5.742, 23.73], [4.34, 6.819, 17.798], [9.02, 5.742, 23.727], [8.953, 8.549, 18.628], [7.923, 9.251, 13.967], [3.769, 5.884, 19.677], [9.072, 7.13, 20.008], [7.27, 0.748, 19.671], [9.013, 2.933, 23.786], [2.019, 0.492, 23.736], [0.271, 1.784, 23.364], [0.275, 0.53, 21.781], [8.89, 3.34, 17.943], [9.027, 9.621, 22.267], [9.025, 0.494, 23.738], [0.27, 3.257, 21.978], [3.772, 7.032, 23.363], [3.726, 9.389, 18.478], [7.278, 9.811, 18.203], [5.522, 8.182, 23.79], [7.324, 5.892, 19.649], [5.518, 0.492, 23.723], [0.199, 0.788, 19.559], [7.28, 0.525, 21.78], [2.023, 4.37, 22.259], [8.969, 4.612, 20.127], [7.124, 1.004, 15.193], [2.072, 4.63, 20.107], [5.472, 3.222, 18.676], [5.576, 9.86, 20.102], [9.018, 4.368, 22.261], [7.258, 5.778, 21.78], [0.138, 5.768, 19.477], [3.807, 0.56, 19.63], [10.218, 7.882, 15.161], [5.515, 4.372, 22.263], [2.025, 2.934, 23.787], [2.017, 7.047, 19.516], [2.022, 8.184, 23.788], [1.912, 9.897, 20.074], [2.057, 1.82, 19.44], [7.083, 4.384, 18.251], [7.277, 8.503, 21.978], [8.952, 1.925, 19.571], [5.518, 5.74, 23.741], [9.008, 9.929, 20.151], [3.76, 0.523, 21.775], [3.762, 4.304, 18.29], [5.523, 9.614, 22.259], [5.515, 2.932, 23.787], [10.297, 0.216, 14.928], [3.773, 8.499, 21.97], [5.501, 7.144, 19.971], [3.767, 1.783, 23.356], [1.653, 4.484, 15.149], [3.769, 3.246, 21.962], [5.486, 4.644, 20.176], [7.272, 7.032, 23.364], [0.275, 8.503, 21.968], [0.277, 5.78, 21.776], [7.265, 3.252, 21.968], [1.81, 8.601, 18.33], [0.275, 7.036, 23.358], [2.024, 9.62, 22.261], [3.776, 5.776, 21.779], [5.623, 8.492, 18.513], [0.16, 9.78, 18.224], [4.97, 9.998, 16.294], [7.268, 1.786, 23.359], [9.027, 8.182, 23.79], [5.578, 1.89, 20.142], [0.029, 7.39, 17.859], [0.393, 3.893, 18.533], [6.934, 1.911, 17.822], [3.737, 9.118, 14.21], [4.352, 1.606, 17.949], [1.84, 5.922, 16.456], [3.662, 6.603, 16.158], [10.426, 1.63, 17.496], [1.996, 2.978, 16.555], [9.338, 5.365, 17.655], [0.514, 6.868, 11.432], [5.282, 6.947, 15.221], [2.111, 3.344, 18.399], [9.747, 9.224, 14.068], [4.876, 3.846, 14.442], [9.619, 6.406, 16.125], [4.925, 2.442, 15.448], [0.811, 1.371, 15.942], [7.901, 6.54, 15.612], [8.665, 3.138, 15.948], [10.04, 5.026, 14.892], [3.708, 4.852, 15.279], [7.115, 0.242, 13.63], [5.809, 1.176, 16.41], [5.442, 0.28, 13.112]]}, "structure_after_r2SCAN": {"cell_angstrom": [10.5, 10.5, 29.0], "elements": "Si Si O O O Si O Si Si O O Si O O Si O O O O O O Si O O Si Si Si Si O O O Si O O O O Si O Si O O O O O Si O O O Si O O Si O Si O O Si O O O Si O Si O O O O O Si O Si O O O O Hf O Hf O Hf O O Hf O Hf Hf O O Hf O O O Hf O Hf O Hf O O O Hf O Hf O Hf Hf O Hf O O O O O O O O O O O O Hf O O O O Hf Hf O O Hf O O O Hf Hf Hf O Hf O O Hf O O O O O O O O Ti O O O O O Ti Ti Ge Ti O Ti O O O O Ge Ti O", "tags": "011011000100011110110110101111011001110111111100100100111010000011000100212111112222122221121212211111221112212111212121221212121222212221112211111111111111111111111111", "positions_angstrom": [[5.265, 9.789, 6.266], [7.511, 5.807, 9.332], [1.666, 5.535, 13.393], [4.364, 3.748, 6.67], [8.566, 5.242, 10.416], [1.179, 5.579, 11.88], [2.082, 4.79, 7.321], [4.171, 7.804, 8.279], [0.012, 1.104, 6.992], [3.099, 9.706, 11.846], [4.382, 6.175, 7.998], [0.307, 8.926, 6.001], [2.952, 1.602, 7.476], [8.391, 3.378, 13.061], [0.02, 8.348, 10.906], [6.971, 6.667, 12.999], [6.189, 4.626, 14.412], [5.263, 8.869, 7.643], [9.115, 2.668, 10.542], [7.884, 0.984, 12.26], [6.665, 4.502, 8.791], [2.792, 9.414, 10.313], [1.77, 2.91, 9.236], [0.81, 10.486, 6.104], [9.179, 3.509, 14.468], [8.231, 9.89, 6.238], [3.219, 9.636, 15.594], [5.974, 6.994, 11.769], [2.498, 5.361, 10.982], [1.302, 8.899, 10.1], [0.596, 0.721, 8.491], [6.436, 6.252, 14.492], [6.937, 7.359, 17.984], [3.448, 6.298, 5.63], [4.139, 8.991, 5.34], [0.157, 2.746, 14.448], [4.376, 9.49, 12.773], [6.61, 2.941, 11.02], [2.056, 1.378, 8.809], [4.76, 5.974, 12.04], [9.315, 8.254, 9.828], [2.453, 8.308, 16.196], [6.564, 6.806, 10.253], [3.892, 3.64, 12.75], [9.748, 4.15, 10.277], [2.14, 0.314, 15.784], [1.498, 8.148, 5.21], [10.365, 4.466, 8.797], [8.008, 2.498, 11.728], [6.758, 9.815, 5.579], [2.825, 8.132, 7.42], [5.827, 3.439, 9.686], [8.307, 6.558, 8.09], [2.994, 7.885, 5.813], [3.846, 8.287, 9.775], [2.944, 0.394, 9.689], [3.877, 4.746, 11.525], [8.932, 0.849, 6.629], [10.187, 9.248, 12.195], [9.318, 9.075, 5.312], [3.603, 5.219, 6.89], [0.397, 2.699, 6.882], [4.455, 2.186, 7.277], [5.073, 0.924, 6.44], [4.478, 4.108, 10.201], [0.236, 4.318, 11.529], [5.297, 2.321, 8.676], [10.45, 8.149, 7.419], [1.056, 3.74, 7.991], [5.394, 8.466, 12.059], [9.045, 8.014, 8.249], [8.076, 9.159, 7.671], [1.642, 5.767, 23.533], [4.023, 6.792, 17.593], [8.637, 5.766, 23.53], [8.579, 8.562, 18.42], [7.76, 9.196, 13.784], [3.407, 5.901, 19.482], [8.705, 7.152, 19.796], [6.915, 0.768, 19.492], [8.631, 2.957, 23.589], [1.636, 0.516, 23.539], [-0.112, 1.808, 23.167], [-0.108, 0.554, 21.584], [8.52, 3.371, 17.805], [8.644, 9.646, 22.07], [8.642, 0.518, 23.541], [-0.112, 3.281, 21.781], [3.39, 7.056, 23.166], [3.342, 9.379, 18.322], [6.919, 9.854, 17.995], [5.139, 8.206, 23.593], [6.931, 5.926, 19.456], [5.135, 0.516, 23.526], [-0.151, 0.775, 19.374], [6.897, 0.549, 21.583], [1.64, 4.394, 22.062], [8.583, 4.628, 19.926], [6.949, 0.879, 15.141], [1.695, 4.651, 19.926], [5.115, 3.233, 18.489], [5.222, 9.884, 19.897], [8.635, 4.392, 22.064], [6.875, 5.803, 21.583], [-0.232, 5.789, 19.298], [3.451, 0.564, 19.441], [10.048, 7.86, 14.993], [5.132, 4.396, 22.066], [1.642, 2.958, 23.59], [1.659, 7.056, 19.311], [1.64, 8.208, 23.592], [1.524, 9.899, 19.877], [1.72, 1.827, 19.293], [6.713, 4.416, 18.06], [6.894, 8.527, 21.781], [8.611, 1.928, 19.39], [5.135, 5.764, 23.544], [8.632, 9.932, 19.949], [3.377, 0.547, 21.578], [3.39, 4.28, 18.143], [5.14, 9.638, 22.062], [5.132, 2.956, 23.59], [10.019, 0.209, 14.843], [3.39, 8.523, 21.773], [5.108, 7.182, 19.769], [3.384, 1.807, 23.159], [1.428, 4.441, 15.027], [3.386, 3.271, 21.765], [5.119, 4.669, 19.976], [6.889, 7.056, 23.168], [-0.108, 8.527, 21.771], [-0.106, 5.804, 21.578], [6.882, 3.276, 21.771], [1.447, 8.6, 18.128], [-0.108, 7.06, 23.161], [1.641, 9.644, 22.064], [3.394, 5.8, 21.582], [5.26, 8.532, 18.296], [-0.209, 9.772, 18.026], [4.716, 9.898, 16.25], [6.885, 1.81, 23.162], [8.644, 8.206, 23.593], [5.218, 1.924, 19.966], [-0.313, 7.385, 17.665], [0.024, 3.913, 18.369], [6.632, 1.952, 17.665], [3.599, 9.096, 14.126], [4.071, 1.549, 17.765], [1.571, 5.896, 16.303], [3.388, 6.585, 15.948], [10.184, 1.632, 17.363], [1.738, 2.942, 16.424], [8.992, 5.381, 17.488], [0.377, 6.88, 11.447], [5.032, 6.899, 15.034], [1.73, 3.347, 18.259], [9.585, 9.218, 13.933], [4.672, 3.809, 14.32], [9.395, 6.41, 15.982], [4.745, 2.348, 15.249], [0.564, 1.36, 15.82], [7.673, 6.575, 15.473], [8.412, 3.141, 15.811], [9.838, 5.016, 14.754], [3.496, 4.753, 15.219], [6.967, 0.214, 13.534], [5.58, 1.104, 16.296], [5.287, 0.301, 13.039]]}, "run_times": ["melt and quench of 2 cells with the learned potential PET-MAD, 64 runs (168 atoms): 2,078 to 5,121 s each on 4 vCPUs (AMD EPYC, Intel Xeon).", "r²SCAN relaxation, 128 runs (168 atoms): 101 to 669 s each on 16 vCPUs (AMD EPYC, Intel Xeon).", "HSE06 single point, 4 runs (168 atoms): 376 to 597 s each on 16 vCPUs (AMD EPYC)."]}